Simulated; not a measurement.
{"formula": "Mg5InAl", "space_group": "C2/c", "property": "relaxed structure and formation energy", "method": {"name": "r²SCAN", "program": "dft", "known_error": "On alloys and other crystals with few anions or none in our tests, it missed measured formation enthalpies by 0.05 eV per atom and volumes by 1.5% on average. Its competing phases and elements may have used any of our builds. Put on one zero, their energies agreed within 0.13 meV per atom in nine of ten, but about one magnetic run in fifty ended in another state."}, "notes": ["A learned potential took the relaxation's first steps, and DFT finished it. No distortion of lower symmetry was looked for, except any that an order of spins or orbitals brings, so the crystal may be unstable against one.", "The hull is built from a list of measured and predicted phases of these elements, in the same method. Most of those were relaxed by a learned potential and then loosely by DFT, which in a few left the potential's cell as it was.", "The states at the Fermi level are averaged over about 0.1 eV.", "A label such as Mg1 counts that element's sites, in the structure's order.", "The formation energy is relative to hcp Mg, tetragonal In and fcc Al.", "Our list of phases has no other structure of this formula, so none was compared."], "values": {"formation_energy_eV_per_atom": 0.024, "energy_above_hull_meV_per_atom": 94, "cohesive_energy_eV_per_atom": 2.05, "band_gap_eV": 0.0, "states_at_fermi_level_per_eV_per_atom": 0.35, "unenhanced_sommerfeld_coefficient_mJ_per_K2_per_mol_of_atoms": 0.83, "density_g_per_cm3": 2.81, "volume_Å3_per_atom": 22.2, "magnetic_order": "none", "dimensions_of_bonding": 3, "is_polar": false, "nearest_neighbours_Å": {"Mg–Al": 2.85, "Mg–In": 2.85, "Mg–Mg": 2.95}, "neighbours": {"Mg1": "2 In at 2.85 Å, 1 Al at 2.85 Å and 8 Mg at 3.00 to 3.24 Å", "Mg2": "2 Al at 2.90 and 3.01 Å, 8 Mg at 2.95 to 3.34 Å and 2 In at 3.02 and 3.36 Å [distorted anticuboctahedron]", "Mg3": "8 Mg at 3.00 to 3.34 Å, 2 Al at 3.00 and 3.13 Å and 3 In (1 at 3.06, 1 at 3.47 and 1 at 3.71 Å)", "In": "12 Mg at 2.85 to 3.71 Å", "Al": "9 Mg at 2.85 to 3.13 Å"}, "shortest_distances_of_other_pairs_Å": {"In–Al": 3.92}, "lowest_mixture_of_other_formulas": [{"formula": "Mg3In", "space_group": "Pm-3m", "share_of_atoms": 0.571, "formation_energy_eV_per_atom": -0.111, "structure_is_from": "the Materials Project"}, {"formula": "Mg3Al2", "space_group": "P4_132", "share_of_atoms": 0.357, "formation_energy_eV_per_atom": -0.018, "structure_is_from": "OQMD"}, {"formula": "Mg", "share_of_atoms": 0.071}], "energy_above_that_mixture_meV_per_atom": 94}, "structure": {"cell": {"a": 7.709, "b": 8.273, "c": 10.246, "beta": 107.91}, "sites": [["Mg", "4e", 0, 0.1503, 0.25], ["Mg", "8f", 0.1103, 0.3514, 0.5338], ["Mg", "8f", 0.203, 0.1944, 0.8386], ["In", "4a", 0, 0, 0], ["Al", "4e", 0, 0.495, 0.25]], "relaxed_in": "r²SCAN", "before_relaxation": {"source": "a calculated one from the Alexandria database", "space_group": "C2/c", "cell": {"a": 7.771, "b": 8.491, "c": 10.139, "beta": 108.47}, "sites": [["Mg", "4e", 0, 0.1574, 0.25], ["Mg", "8f", 0.1108, 0.3525, 0.5321], ["Mg", "8f", 0.2028, 0.1896, 0.8356], ["In", "4a", 0, 0, 0], ["Al", "4e", 0, 0.5006, 0.25]]}}, "notes_on_the_results": {"notes": ["No moments survive from a start with parallel spins."]}, "run_times": {"relaxation_and_ground_state": ["The learned potential PET-MAD, first guess at the structure, which DFT may not use (14 atoms): 13 s on 4 vCPUs (AMD EPYC).", "r²SCAN single point, 2 runs (14 atoms): 22 s (120 k-points, light settings) and 32 s (32 k-points, spin-polarised) on 4 vCPUs (Intel Xeon).", "r²SCAN single point, 2 runs (14 atoms): 7 s (120 k-points, spin-polarised, light settings) and 12 s (300 k-points) on 16 vCPUs.", "r²SCAN relaxation, 2 runs (14 atoms): 18 s (144 k-points, 5 steps) and 24 s (300 k-points, 4 steps) on 16 vCPUs (Intel Xeon).", "r²SCAN single point with band energies (14 atoms, 144 k-points, bands at 226 k-points): 23 s on 16 vCPUs (Intel Xeon).", "Together these used 27 vCPU-minutes."]}}